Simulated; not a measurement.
{"formula": "Rb3Sr2UO6", "space_group": "C2/m", "property": "orbital make-up of the electronic states", "method": {"name": "r²SCAN+U (U = 1 eV on uranium), with Löwdin's projections of the states", "program": "dft", "known_error": "We haven't tested it with a U on an f shell, and without a U another choice of orbitals often changes a share by 10 to 60% of itself, and typically moves a centre by 0.1 eV, or by 0.3 for an early metal's d and 0.7 for a metal's p."}, "notes": ["The DFT code projects the states on free atoms' orbitals, made orthogonal by Löwdin's method, and our own script averages over energy, so counts and shares are approximate.", "A shell's centre is the mean energy of the middle 80% of its filled states, over all its element's atoms, and its marks are the means around their 10% and 90% points. Its count includes its share of the bonds, so a formally empty shell has one too.", "What a shell has below the lowest energy that is counted, as in the 2s bands of N, O and F, is left out, so its count can be short.", "Energies are from the valence-band top, and states are counted down to −12 eV, or −17 for Rb 4p. A shell may have gaps between its marks, so its centre is a mean and needn't be a level. Weight in a distant band can pull a mark far out, and the centre too.", "The U lowers the filled states of the shell that it acts on and raises the empty ones, so these figures depend on its size.", "In reality the 5f states of U are much changed by spin–orbit coupling and by correlation, which are left out, so their figures are only a rough guide.", "The shares of the highest filled and the lowest empty state are means over any states that are degenerate with them. Those within 0.3 eV can differ, since a flatter band nearby can outweigh that state.", "The rest of the states lies in shells that aren't named, such as most elements' outer s, or in no orbital, as between the atoms. At the lowest empty state it is so large that the named shells are a poor description. Most metals' empty p shells aren't projected on, so their neighbours' counts and shares take in part of that weight.", "The empty d shell of Sr is projected on for the shares, and not for the counts.", "The d shells of Sr and U are wide enough to take in part of the neighbours' states, so their weight in the filled states can be too high.", "These states are calculated without spin–orbit coupling, which would split Rb 4p.", "The remaining notes are on the crystal's structure and ground state.", "The ground state's moments on uranium are the spins alone, without the orbital moments that spin–orbit coupling brings. The real moments on uranium, and their order, may be quite different, or they may vanish.", "In our tests on UO₂, CeO₂ and CeF₃, the gap in r²SCAN+U was about 1 to 3 eV too narrow (against the measured gaps in Chen and Kaltsoyannis, J. Phys. Chem. C 126, 11426, 2022; Lukens et al., Chemical Science, 2023; and Itoh et al., Journal of Luminescence, 2009).", "With spin–orbit coupling a gap in r²SCAN+U is usually too narrow, so it needn't be nearer the real one than the gap without.", "r²SCAN+U can choose the wrong magnetic order, or give one to a crystal that really has none."], "caution": "The crystal's structure or ground state is in some doubt; see the notes after the results.", "structure": {"cell": {"a": 6.329, "b": 10.949, "c": 6.827, "beta": 107.98}, "sites": [["Rb", "2a", 0, 0, 0], ["Rb", "4g", 0, 0.3303, 0], ["Sr", "4h", 0, 0.1665, 0.5], ["U", "2d", 0, 0.5, 0.5], ["O", "4i", 0.2712, 0, 0.6842], ["O", "8j", 0.2065, 0.3546, 0.6827]], "relaxed_in": "r²SCAN+U (U = 1 eV on uranium)", "starting_structure": "a calculated one from the Alexandria database"}, "values": {"filled_shells": {"Rb 4p": {"electrons_per_atom": 5.9, "centre_eV": -11.47, "lower_mark_eV": -12.0, "upper_mark_eV": -11.2}, "U 6d": {"electrons_per_atom": 1.7, "centre_eV": -3.44, "lower_mark_eV": -3.7, "upper_mark_eV": -2.9}, "U 5f": {"electrons_per_atom": 2.6, "centre_eV": -1.42, "lower_mark_eV": -2.7, "upper_mark_eV": 0.0}, "O 2p": {"electrons_per_atom": 5.1, "centre_eV": -2.5, "lower_mark_eV": -3.6, "upper_mark_eV": -1.6}}, "shares_within_0.3_eV_of_the_valence_band_top_percent": {"U 5f": 99, "O 2p": 1}, "shares_within_0.3_eV_of_the_conduction_band_bottom_percent": {"U 5f": 61, "Sr 4d": 11, "O 2p": 6, "the rest": 22}, "shares_of_the_highest_filled_state_percent": {"U 5f": 100}, "shares_of_the_lowest_empty_state_percent": {"U 5f": 50, "O 2p": 2, "the rest": 48}, "other_spins_edge_below_the_valence_band_top_eV": 1.4, "other_spins_edge_above_the_conduction_band_bottom_eV": 0.16, "top_and_bottom_have_opposite_spins": false}, "ground_state": {"method": "r²SCAN+U", "program": "dft", "energy_above_hull_meV_per_atom": 0, "magnetic_order": "ferromagnetic", "kind_of_order_is_decided_in_this_method": false}, "notes_on_the_results": {"notes": ["The highest energy at which Rb 4p holds most of the states is −11.03 eV, and the next band begins 7.10 eV above that.", "The remaining notes are on the crystal's structure and ground state.", "The magnetic order is undecided, since the lowest states are too close to rank with confidence.", "The gap depends on the order: in r²SCAN+U and on the same k-points, another state, with opposed spins and no net moment, has a gap that is 0.07 eV wider.", "The electrons with a U may settle in several states, and this is the lowest that a search found in this cell."]}, "run_times": {"this_property": ["r²SCAN+U single point with density of states, 2 runs (12 atoms, 100 k-points, 1,089-point k-mesh for the density of states, spin-polarised): 70 s to 1.9 min each on 16 vCPUs (Intel Xeon).", "Of these, the runs added for the analysis of the shells (methods run: r²SCAN+U) used 19 vCPU-minutes.", "Of these, the runs added for the analysis of the band edges (methods run: r²SCAN+U) used 30 vCPU-minutes.", "A calculation may also rest on runs that weren't added for it."]}}